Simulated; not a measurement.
{"formula": "BiV3O9", "space_group": "C222_1", "property": "point defect", "of": {"defect": "O vacancy", "site_is_one_of": [["O", "4b", 0, 0.3719, 0.25], ["O", "8c", 0.0147, 0.186, 0.4767], ["O", "8c", 0.1265, 0.3884, 0.9262], ["O", "8c", 0.1513, 0.0259, 0.6783], ["O", "8c", 0.1939, 0.3729, 0.5366]]}, "method": {"name": "r²SCAN supercell at one k-point, searched from several starting structures in PBEsol, corrected for its size, and set against HSE06's band edges", "program": "VASP 6.6.1, with our DFT code for the band edges and the permittivity, and pydefect 0.10.1 for the correction", "known_error": "Seven anion vacancies' levels were 0.6 eV from measured ones on average; formation energies were 0.5 eV off for Schottky and Frenkel pairs, nearly all in halides, and a like calculation of neutral oxygen vacancies was 0.8 eV off."}, "notes": ["The band edges are HSE06's, by our DFT code, 4.0 eV apart. Aligned by the mean electrostatic potential, HSE06's valence-band top lies 0.67 eV below r²SCAN's, and its conduction-band bottom 0.51 eV above r²SCAN's, whose gap is 2.82 eV with the supercell's settings. These values leave out spin–orbit coupling, which narrows the ground state's gap by 0.13 eV. Unless it is said below, a deep level stays put while those edges move, so its depth changes by that edge's shift.", "The remaining notes are on the crystal's structure and ground state.", "With spin–orbit coupling a gap in r²SCAN is usually too narrow, so it needn't be nearer the real one than the gap without."], "caution": "Some of these results are doubtful; see the notes after them.", "structure": {"cell": {"a": 8.997, "b": 11.779, "c": 7.521}, "sites": [["Bi", "4a", 0.1235, 0, 0], ["V", "4a", 0.7429, 0, 0], ["V", "8c", 0.0279, 0.3239, 0.468], ["O", "4b", 0, 0.3719, 0.25], ["O", "8c", 0.0147, 0.186, 0.4767], ["O", "8c", 0.1265, 0.3884, 0.9262], ["O", "8c", 0.1513, 0.0259, 0.6783], ["O", "8c", 0.1939, 0.3729, 0.5366]], "relaxed_in": "r²SCAN", "starting_structure": "a calculated one from the Alexandria database"}, "values": {"stable_charges": null, "transition_levels": null, "formation_energy_with_fermi_level_at_valence_band_top_eV": null, "formation_energy_with_fermi_level_in_mid_gap_eV": null}, "ground_state": {"method": "r²SCAN", "program": "our DFT code", "energy_above_hull_meV_per_atom": 45, "magnetic_order": "none"}, "notes_on_the_results": {"notes": ["By its imaginary polar vibration the perfect crystal would distort at 0 K, and these numbers are for the undistorted form.", "Charges from +2 to 0 were calculated, in a supercell of 78 atoms whose images lie 10.6 Å apart. There, at one mean-value k-point, away from Γ, VASP relaxed four defect structures with PBEsol, and then, with r²SCAN, the best at each charge that the defect held. A relaxation stops, often at its first step in the second functional, once it is predicted to gain under 4 meV more in the first or 8 meV in the second, and that gain is counted. One that runs out of steps may have up to 50 meV left. The size correction (after Kumagai and Oba) uses a static permittivity taken as 19 to over 200 by axis. In our DFT code's perturbation theory with r²SCAN a polar vibration is imaginary, at 44i cm⁻¹, so the crystal has no static permittivity of its own, and that vibration is taken as real and very soft. Of the five sites that O has, only three were calculated.", "The defect's levels aren't settled, since at a charge of +2 and 0 the whole cell rearranged. Started from the same rearrangement, the perfect supercell falls by 0.42 eV in PBEsol, so at the search's rough settings the crystal itself isn't stable.", "These further numbers aren't settled. States at a charge of +2 and 0 aren't counted, since the whole cell rearranged. If they are counted, then by r²SCAN's own states, at +2 and 0, the charge is +2 throughout the gap, and the uncounted state at a charge of 0 misses being stable by 0.02 eV. A carrier in a wide orbital is counted from its band edge there, and moves with it from r²SCAN to HSE06. The energy of so spread an electron depends on the cell. At its one k-point, the perfect crystal's lowest empty level lies 0.00 eV above the conduction-band bottom. A rearranged cell's energy may include the 0.42 eV that the perfect supercell gains too. The formation energy in mid-gap is then −1.62 eV, under the conditions of growth that favour the defect most.", "The remaining notes are on the crystal's structure and ground state.", "Without spin–orbit coupling, a wide gap in r²SCAN of an oxide of Bi is typically within about 10% of the measured edge of absorption."]}, "run_times": {"this_property": ["Our DFT code, r²SCAN single point (26 atoms, 3×3×3 k-mesh): 34 s on 4 vCPUs (Intel Xeon Platinum 8259CL).", "Our DFT code, HSE06 single point with band energies (26 atoms, 3×3×3 k-mesh, bands at 4 k-points): 3.4 min on 16 vCPUs (Intel Xeon).", "Our DFT code, r²SCAN single point with band energies (26 atoms, 48 k-points, bands at 4 k-points): 34 s on 4 vCPUs (Intel Xeon 6975P-C).", "Our DFT code, r²SCAN DFPT Γ-point phonons, permittivity and Born charges with their ground state (26 atoms, 36 k-points, further k-points of its own for the field's response): 4.7 min on 4 vCPUs (AMD EPYC).", "pydefect, finite-size charge corrections, 4 runs: 2 to 4 s each on 4 vCPUs (AMD EPYC), summing to 12 s.", "Its runs, timed or not, include those on the perfect crystal, and any on an element, but not those behind its hull of competing phases."]}}